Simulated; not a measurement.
{"kind": "the pinning of a ferroelectric domain wall by a point defect", "material": "GaN", "phase": "wurtzite (P6₃mc), whose non-polar parent has flat hexagonal layers. That phase is assumed, and needn't be the stable one, nor switch in practice", "condition": "on its own relaxed lattice", "wall": "180° wall on (10-10), the zigzag inversion boundary IDB*", "defect": "Sc in place of Ga paired with O in place of N, with a charge of +1", "site": "at (0.333, 0.667, 0) and (−0.333, 0.333, 0) of the non-polar parent's cell", "method": "Plane-wave PAW DFT at 0 K, with no applied field and no zero-point energy, in our DFT code, whose builds are named with the runs below. The main method is r²SCAN+rVV10, on whose forces the structures were relaxed. The periodic cell has 216 sites and two walls, and is 25 Å long. Its vectors are held at the clean cell's, midway through a step. The defect repeats every 9.5 Å along the wall, one to 99 Å², and every energy is for that area. A uniform background balances its charge, with no correction. Its images make a charged sheet, whose field can attract a wall that is more polarisable than a domain. One wall was put at 4 places, 2.8 Å apart. At each, the defect began on its own site, wherever the switching had carried that, and its diffusion wasn't searched. Deep in a domain the defect lies 8.3 Å or more from either wall. Each time DFT relaxed it, the learned potential PET-MAD then relaxed 11 shaken copies, and DFT tried the lowest other forms that it found, and those from the wall's other places, if any. A wall's stated distance leaves out any slide or lean of under a fifth of a step. At its lowest place, the host's moves and any empty site count from a clean cell whose wall lies only about there, which can shift them by 0.1 Å or more. A climbing elastic band joins each place to the next. It began on the clean wall's path, and on another too where PET-MAD found a lower one from other orders of the moving rows. The wall was held flat, so that all the rows of atoms in one plane reverse together, and PET-MAD proposed the band's steps. A wall that moves row by row meets lower barriers. The values in r²SCAN, PBEsol, LDA and HSE06 are single points on the main method's structures, stretched to each one's own lattice, which tend to agree better than separate relaxations would. Our DFT code's energies are on a shifted 2×2×1 k-mesh, at a cutoff of 540 eV (510 in HSE06). Its search for lower electronic states was on for each of those points, which were closed shells, without spin.", "numerical_checks": "For 55 cases in AlN, GaN and ZnO, a cell of 1.5 or 2 times the area, with longer columns, changed 54 bindings by 0.012 eV on average (7% of their mean size, and 0.15 eV at most, though some under 0.04 eV rose by half or more), and one by 0.22 eV, or 46% (GaN's N vacancy with a charge of +3, which took another form in the wider cell). But the barrier through the defect, less the clean wall's, fell in 46 of the 47 that have one, on average by about 100% of its mean size, and in nine enough to change its sign. For three defects in PbTiO₃, at 2.25 times the area, those two changes were 27% and 87%. For six at HfO₂'s Pbca wall, at twice the area, they were 7% and 104%, and for a charged vacancy the second changed sign. At another of HfO₂'s (010) walls three bindings fell by 8 to 38%, most for a charged vacancy that had held the wall partway through a step. So barriers, and such bindings, hold only for the cell that is named. Other walls of fluorites, and the niobates, hadn't been compared so. In 16 cases VASP's bindings on the same structures differed by 4% on average. Three times as many shaken copies changed none of 15 defects in AlN, HfO₂ and PbTiO₃ by over 1 meV, but shakes can miss a lower form altogether. Only fluorites can have had such starts, and the method says if they did. ", "series": ["The 180° wall on (10-10), the zigzag inversion boundary IDB*, in GaN, on its own relaxed lattice, with a defect at (0.333, 0.667, 0) and (−0.333, 0.333, 0) of the non-polar parent's cell, in a supercell of 216 sites, changing the defect"], "lab_check": "No measured barrier or binding energy was found, nor any directly measured wall energy, so those are unchecked. The main method met five of six marks on walls' structure and gap, which were set beforehand. At GaN's (10-10) wall one domain's Ga layers lie 7.5 pm along c from the other's N layers, against a measured 8 ± 1 (7% less), and the wall expands by 4.7 pm, against 0 ± 4, which is the miss (1.7% of the planes' spacing; Labat et al., doi:10.1021/acsnano.5b03857). That plane is lower than (11-20), as is seen. The gap there is unchanged within 0.4%, where luminescence suggests a fall of 0.55% (arXiv:1607.04036). That met its mark only barely, so small changes of a gap shouldn't be trusted. In GaN with 31% Sc, the steps between facing columns are 2% larger for the metals, and 15% smaller for N, than those imaged in a film that its authors modelled at that share (arXiv:2312.08645).", "doubts": ["Some of these results are doubtful; see the notes after them."], "frame": "The wall lies in the xy plane, with the domain A above it and B below, and a step moves it upwards, so that B grows. From the non-polar parent, A's cations are shifted against its anions towards +x, and B's towards −x, and at a 90° wall both towards +z as well. A row is a line of atoms along x.", "meanings": "The binding energy is how far the lowest of the wall's places lies below the defect deep in the domain that it prefers. It's about zero or negative for a defect that repels the wall. The highest climb is the largest rise from any place to a later one as the wall passes, where steps beyond those calculated are taken to have the clean barrier.", "binding_energy_eV": {"r²SCAN+rVV10": 0.286, "r²SCAN": 0.274, "PBEsol": 0.271, "LDA": 0.294, "HSE06": 0.27}, "energy_deep_in_B_less_that_deep_in_A_eV": {"r²SCAN+rVV10": 0.0, "r²SCAN": 0.0, "PBEsol": 0.0, "LDA": 0.0, "HSE06": 0.0}, "clean_wall's_barrier_eV": {"r²SCAN+rVV10": 3.439, "r²SCAN": 3.418, "PBEsol": 3.305, "LDA": 3.459, "HSE06": 3.425}, "highest_climb_to_pass_the_defect_upwards_and_downwards_eV": {"r²SCAN+rVV10": [3.744, 3.726], "r²SCAN": [3.71, 3.693], "PBEsol": [3.591, 3.576], "LDA": [3.771, 3.753], "HSE06": [3.712, 3.695]}, "agreement": "The methods agree on the sign of the defect's binding energy to the wall, and span 8% of the largest value. The methods agree on the sign of the highest climb to pass the defect, in the harder direction, less the clean wall's barrier, and span 8% of the largest value.", "as_the_wall_passes": {"states": ["defect deep in A", "wall 2.8 Å below the pair's middle", "top of band 1", "wall 0.0 Å above the pair's middle", "top of band 2", "wall 2.8 Å above the pair's middle", "top of band 3", "wall 5.5 Å above the pair's middle", "defect deep in B"], "energies_eV": {"r²SCAN+rVV10": [0.0, 0.094, 3.255, -0.287, 3.126, -0.013, 3.458, -0.002, 0.0], "r²SCAN": [0.0, 0.094, 3.243, -0.275, 3.12, -0.012, 3.436, -0.002, 0.0], "PBEsol": [0.0, 0.086, 3.111, -0.271, 2.976, -0.018, 3.32, -0.002, 0.0], "LDA": [0.0, 0.087, 3.26, -0.295, 3.099, -0.016, 3.476, -0.002, 0.0], "HSE06": [0.0, 0.098, 3.256, -0.27, 3.139, -0.012, 3.442, -0.001, 0.0]}}, "in_r²SCAN+rVV10": {"clean_wall_energy_mJ_per_m2": 343, "single_domain": {"lattice_Å": {"a": 3.177, "c": 5.174}, "change_of_polarisation_as_the_wall_passes_by_Berry_phases_µC_per_cm2": 268.4}, "deep_in_A": {"Sc in place of Ga": {"distances_to_the_nearest_counter_ions_Å": [2.03, 2.03, 2.06, 2.07, 3.11], "Bader_charge": 1.92}, "O in place of N": {"distances_to_the_nearest_counter_ions_Å": [2.0, 2.0, 2.02, 2.07, 3.32], "Bader_charge": -1.37}, "from_the_first_part_to_the_second_Å": [-0.63, 0.0, -1.98], "furthest_move_of_a_host_atom": "Ga, by 0.13 Å"}, "deep_in_B": {"Sc in place of Ga": {"distances_to_the_nearest_counter_ions_Å": [2.03, 2.03, 2.06, 2.07, 3.11], "Bader_charge": 1.92}, "O in place of N": {"distances_to_the_nearest_counter_ions_Å": [2.0, 2.0, 2.02, 2.07, 3.31], "Bader_charge": -1.37}, "from_the_first_part_to_the_second_Å": [0.63, 0.0, -1.97], "furthest_move_of_a_host_atom": "Ga, by 0.13 Å"}, "at_the_lowest_of_the_wall's_places": {"Sc in place of Ga": {"distances_to_the_nearest_counter_ions_Å": [2.02, 2.02, 2.07, 2.11, 2.95], "Bader_charge": 1.92}, "O in place of N": {"distances_to_the_nearest_counter_ions_Å": [1.96, 1.96, 2.07, 2.1, 3.22], "Bader_charge": -1.38}, "from_the_first_part_to_the_second_Å": [0.11, 0.0, -2.07], "furthest_move_of_a_host_atom": "Ga, by 0.14 Å"}}, "from_the_last_filled_level_to_the_first_empty_one_on_the_k-mesh_deep_in_A_deep_in_B_and_at_the_lowest_place_eV": {"about": "The charged sheet bends the bands across this cell, which can narrow these by 1 eV or more, and in a squat cell its images can widen them. So they're neither the crystal's gap nor a lone defect's level.", "r²SCAN+rVV10": [3.07, 3.07, 3.07], "HSE06": [3.89, 3.89, 3.89], "with_the_walls_and_no_defect": {"r²SCAN+rVV10": 3.28, "HSE06": 4.11}}, "structure_in_r²SCAN+rVV10": {"about": "The atoms within 3.9 Å of the first-named part of the defect at the lowest of the wall's places, in Å from it.", "atoms": ["Sc 0.000 0.000 0.000", "N -0.495 -1.673 1.014", "N -0.494 1.674 1.014", "O 0.107 0.001 -2.065", "N 2.107 0.001 0.020", "Ga 2.200 0.001 -1.879", "N -2.948 0.001 0.041", "Ga -2.430 -1.626 0.976", "Ga -2.429 1.628 0.976", "Ga 0.169 -3.198 0.088", "Ga 0.169 3.199 0.088", "Ga 0.180 -1.604 2.831", "Ga 0.180 1.605 2.831", "Ga 2.759 -1.585 0.941", "Ga 2.759 1.587 0.941", "Ga -0.548 -1.670 -2.864", "Ga -0.548 1.672 -2.864", "Ga -3.104 0.001 -1.902", "N 0.104 -3.158 -1.873", "N 0.104 3.160 -1.874", "N -0.466 0.001 3.706", "N 2.144 -3.178 0.055", "N 2.144 3.180 0.055", "N 2.127 -1.586 2.777", "N 2.127 1.588 2.777"]}, "notes_on_the_results": {"doubts": ["Band 1 didn't fully converge, and the largest force at its top is 0.01 eV/Å."]}, "run_times": ["r²SCAN+rVV10 relaxation of the unit cell in our DFT code, with starts or steps proposed by the learned potential PET-MAD, and its Berry phases (4 atoms): 25 s on 8 vCPUs (AMD EPYC).", "r²SCAN+rVV10 relaxations and elastic bands of a clean wall in our DFT code, with starts or steps proposed by the learned potential PET-MAD (36 atoms): 317 s on 8 vCPUs (AMD EPYC).", "r²SCAN+rVV10 single points in our DFT code, with a search for lower electronic states (36 atoms): 57 s on 8 vCPUs (AMD EPYC).", "r²SCAN+rVV10 relaxations and elastic bands of the clean wall in the defect's cell, in our DFT code, with starts or steps proposed by the learned potential PET-MAD (216 atoms): 1,372 s on 32 vCPUs (AMD EPYC).", "r²SCAN+rVV10 relaxations of the defect with the wall at one place, in our DFT code, with starts or steps proposed by the learned potential PET-MAD, 6 runs (216 atoms): 146 to 203 s each on 16 vCPUs (AMD EPYC).", "r²SCAN+rVV10 relaxations in our DFT code, where the defect's forms at the wall's places differed, from each other's: 4 s on 16 vCPUs (AMD EPYC).", "r²SCAN+rVV10 elastic bands of one step of the wall, in our DFT code, with starts or steps proposed by the learned potential PET-MAD, 3 runs (216 atoms): 891 to 2,467 s each on 16 vCPUs (AMD EPYC).", "r²SCAN+rVV10 single points in our DFT code, with a search for lower electronic states, 2 runs (216 atoms): 288 to 1,094 s each on 16 vCPUs (AMD EPYC).", "r²SCAN relaxation of the unit cell in our DFT code, with starts or steps proposed by the learned potential PET-MAD, and its Berry phases (4 atoms): 25 s on 8 vCPUs (AMD EPYC).", "r²SCAN single points in our DFT code, with a search for lower electronic states, 2 runs (216 atoms): 179 to 977 s each on 16 vCPUs (AMD EPYC).", "PBEsol relaxation of the unit cell in our DFT code, with starts or steps proposed by the learned potential PET-MAD, and its Berry phases (4 atoms): 22 s on 8 vCPUs (AMD EPYC).", "PBEsol single points in our DFT code, with a search for lower electronic states, 2 runs (216 atoms): 154 to 312 s each on 16 vCPUs (AMD EPYC).", "LDA relaxation of the unit cell in our DFT code, with starts or steps proposed by the learned potential PET-MAD, and its Berry phases (4 atoms): 28 s on 8 vCPUs (AMD EPYC).", "LDA single points in our DFT code, with a search for lower electronic states, 2 runs (216 atoms): 149 to 293 s each on 16 vCPUs (AMD EPYC).", "HSE06 relaxation of the unit cell in our DFT code, with starts or steps proposed by the learned potential PET-MAD (4 atoms): 28 s on 8 vCPUs (AMD EPYC).", "HSE06 single points in our DFT code, with a search for lower electronic states, 2 runs (216 atoms): 109 to 202 s each on one H200."]}